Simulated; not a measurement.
{"material": "Co(0001) on HfN(110) (rock salt structure)", "family": "metal films on conducting carbides and nitrides", "design": {"metal": "Co(0001)", "substrate": "HfN(110)"}, "interface": "Co(0001) on HfN(110) (rock salt structure)", "metal_structure": "hcp", "model": "A clean film on a clean face, at 0 K. It is strained to a common cell with at least six of its atoms to a layer, and never to a smaller one or a multiple of that, even where the two lattices match, so it usually meets the face at many different sites. The work of adhesion is the work to part them, or twice the metal's surface energy if that is less. The contact angle follows from it by the Young–Dupré equation.", "method": "r²SCAN+rVV10 with PAW at 450 eV, in the DFT code. The learned potential PET-MAD searched for the face's reconstruction and the film's placing, and DFT relaxed the lowest that it found, with the ceramic's lower half held and the film's outer layers rigid. There is no dipole correction. Each material's crystal and surface energy, and an insulator's band edges, were calculated once beforehand, and aren't among this design's timed runs.", "check_against_measurements": {"summary": "The work of adhesion was compared with published wetting, mostly read at second hand (Samsonov 1980, Xiao 1996, Nicholas 1998, Frage 2002, and others). Nearly all is of liquid drops, whose works were divided by 0.78, the median ratio of the liquids' measured tensions to the calculated surface energies. Only six pairs on these crystals were scored, too few for a verdict. Changes between Ag, Cu, Co and Ni on TiN were 0.89 J/m² off, against 1.68 for predicting none. The one change of substrate was 2.7 J/m² off, against a single doubtful angle for Co on ZrN, so the least change is supported only for a change of metal. On TiN and TiC, Ag, Cu, Co and Sn came out 0.5 to 1.2 J/m² too high. Pairs that reacted in the laboratory or were disputed were left out, though some are allowed here, such as Co on TiC. The angle was not scored, and the height is unchecked. Those six are all on the rock salt structure. Two that were found later, Cu on Mo₂C and Ag on Ti₂SnC, were missed by 0.1 and 0.2 J/m². The second was calculated to wet fully, so its value is just twice silver's surface energy. The other structures are unchecked, as are films of Sb, Bi and compounds.", "properties": {"work of adhesion": {"bar": "missed, with an error in a change of 1.30 J/m² where at most 0.45 was allowed, on 4 independent changes where 8 were needed", "least_change_taken_as_resolved": "1.5 J/m²"}}}, "warnings": ["The pair was screened for reactions by a potential with no spin, which can miss this metal's."], "work_of_adhesion_J_per_m2": 3.67, "work_to_part_J_per_m2": 3.67, "work_to_part_before_sides_relax_J_per_m2": 4.24, "work_to_part_by_PET_MAD_J_per_m2": 3.96, "given_back_as_sides_relax_J_per_m2": {"film": 0.49, "ceramic": 0.07}, "contact_angle_degrees": 64, "metal_surface_energy_J_per_m2": 2.55, "ceramic_surface_energy_mean_of_both_faces_J_per_m2": 3.13, "first_layer_above_highest_ceramic_atom_angstrom": 2.14, "first_layer_to_nearest_ceramic_atom": {"Co–N": {"least_angstrom": 2.01, "mean_angstrom": 2.78, "film_atoms": 11, "film_atoms_near_the_least": 4, "near_means_within_angstrom": 0.35}, "Co–Hf": {"least_angstrom": 2.5, "mean_angstrom": 2.71, "film_atoms": 11, "film_atoms_near_the_least": 7, "near_means_within_angstrom": 0.35}}, "in_the_top_angstrom_of_a_cell_of_the_bare_face": "1 Hf and 1 N", "area_angstrom2": 57.7, "film_principal_strains": [0.0308, -0.0333], "angle_as_laid_between_film_shortest_in_plane_bond_and_face_shortest_repeat_degrees": 19.5, "k_mesh": [4, 3, 1], "structure_relaxed_by_PET_MAD": {"cell_angstrom": [[6.385, 0.0, 0.0], [0.0, 9.03, 0.0], [0.0, 0.0, 26.95]], "elements": ["N", "N", "N", "N", "Hf", "Hf", "Hf", "Hf", "N", "N", "N", "N", "Hf", "Hf", "Hf", "Hf", "N", "N", "N", "N", "Hf", "Hf", "Hf", "Hf", "N", "N", "N", "N", "Hf", "Hf", "Hf", "Hf", "N", "N", "N", "N", "Hf", "Hf", "Hf", "Hf", "N", "N", "N", "N", "Hf", "Hf", "Hf", "Hf", "Co", "Co", "Co", "Co", "Co", "Co", "Co", "Co", "Co", "Co", "Co", "Co", "Co", "Co", "Co", "Co", "Co", "Co", "Co", "Co", "Co", "Co", "Co", "Co", "Co", "Co", "Co", "Co", "Co", "Co", "Co", "Co", "Co", "Co", "Co", "Co", "Co", "Co", "Co", "Co", "Co", "Co", "Co", "Co"], "positions_angstrom": [[6.384, 2.262, 5.567], [6.384, 6.777, 5.567], [3.191, 2.262, 5.567], [3.191, 6.777, 5.567], [6.384, 0.004, 5.5], [6.384, 4.519, 5.5], [3.191, 0.004, 5.5], [3.191, 4.519, 5.5], [1.595, 0.005, 7.036], [1.595, 4.52, 7.036], [4.788, 0.005, 7.036], [4.788, 4.52, 7.036], [1.594, 2.262, 6.962], [1.594, 6.777, 6.962], [4.787, 2.262, 6.962], [4.787, 6.777, 6.962], [0.0, 2.258, 8.647], [0.0, 6.772, 8.647], [3.193, 2.258, 8.647], [3.193, 6.772, 8.647], [0.0, 0.0, 8.647], [0.0, 4.515, 8.647], [3.193, 0.0, 8.647], [3.193, 4.515, 8.647], [1.603, 0.0, 10.258], [1.57, 4.513, 10.261], [4.815, 0.004, 10.26], [4.782, 4.517, 10.258], [1.596, 2.258, 10.237], [1.597, 6.771, 10.249], [4.785, 2.262, 10.236], [4.783, 6.775, 10.248], [6.389, 2.256, 11.871], [6.383, 6.77, 11.882], [3.191, 2.256, 11.869], [3.188, 6.77, 11.899], [6.426, -0.002, 11.931], [6.339, 4.515, 11.928], [3.223, -0.004, 11.895], [3.154, 4.518, 11.896], [1.654, -0.05, 13.317], [1.556, 4.442, 13.326], [4.824, 0.07, 13.318], [4.728, 4.56, 13.323], [1.626, 2.246, 13.511], [1.571, 6.722, 13.523], [4.773, 2.275, 13.492], [4.8, 6.811, 13.512], [6.13, 5.604, 15.62], [3.937, 4.714, 15.165], [7.884, 4.08, 15.344], [6.618, 7.927, 15.622], [4.279, 7.169, 15.805], [8.476, 6.38, 15.823], [7.107, 10.386, 15.659], [4.806, 9.433, 15.322], [8.789, 8.816, 15.146], [5.582, 12.091, 15.706], [3.2, 11.282, 15.566], [6.965, 6.609, 17.557], [4.642, 5.704, 17.514], [8.754, 4.869, 17.501], [7.604, 9.064, 17.495], [5.269, 8.31, 17.536], [2.931, 7.494, 17.6], [8.138, 11.533, 17.475], [5.798, 10.691, 17.53], [3.505, 9.864, 17.414], [6.465, 4.174, 17.528], [4.091, 12.365, 17.479], [6.053, 5.517, 19.446], [3.731, 4.696, 19.446], [7.794, 3.875, 19.446], [6.633, 7.98, 19.446], [4.311, 7.159, 19.446], [8.375, 6.338, 19.446], [7.214, 10.442, 19.446], [4.892, 9.621, 19.446], [8.955, 8.8, 19.446], [5.472, 12.084, 19.446], [3.15, 11.263, 19.446], [7.02, 6.611, 21.45], [4.698, 5.79, 21.45], [8.762, 4.97, 21.45], [7.601, 9.074, 21.45], [5.279, 8.253, 21.45], [2.957, 7.432, 21.45], [8.181, 11.537, 21.45], [5.859, 10.716, 21.45], [3.537, 9.895, 21.45], [6.44, 4.149, 21.45], [4.118, 12.358, 21.45]]}, "structure_relaxed_by_DFT": {"cell_angstrom": [[6.385, 0.0, 0.0], [0.0, 9.03, 0.0], [0.0, 0.0, 26.95]], "elements": ["N", "N", "N", "N", "Hf", "Hf", "Hf", "Hf", "N", "N", "N", "N", "Hf", "Hf", "Hf", "Hf", "N", "N", "N", "N", "Hf", "Hf", "Hf", "Hf", "N", "N", "N", "N", "Hf", "Hf", "Hf", "Hf", "N", "N", "N", "N", "Hf", "Hf", "Hf", "Hf", "N", "N", "N", "N", "Hf", "Hf", "Hf", "Hf", "Co", "Co", "Co", "Co", "Co", "Co", "Co", "Co", "Co", "Co", "Co", "Co", "Co", "Co", "Co", "Co", "Co", "Co", "Co", "Co", "Co", "Co", "Co", "Co", "Co", "Co", "Co", "Co", "Co", "Co", "Co", "Co", "Co", "Co", "Co", "Co", "Co", "Co", "Co", "Co", "Co", "Co", "Co", "Co"], "positions_angstrom": [[6.384, 2.262, 5.567], [6.384, 6.777, 5.567], [3.191, 2.262, 5.567], [3.191, 6.777, 5.567], [6.384, 0.004, 5.5], [6.384, 4.519, 5.5], [3.191, 0.004, 5.5], [3.191, 4.519, 5.5], [1.595, 0.005, 7.036], [1.595, 4.52, 7.036], [4.788, 0.005, 7.036], [4.788, 4.52, 7.036], [1.594, 2.262, 6.962], [1.594, 6.777, 6.962], [4.787, 2.262, 6.962], [4.787, 6.777, 6.962], [0.0, 2.258, 8.647], [0.0, 6.772, 8.647], [3.193, 2.258, 8.647], [3.193, 6.772, 8.647], [0.0, 0.0, 8.647], [0.0, 4.515, 8.647], [3.193, 0.0, 8.647], [3.193, 4.515, 8.647], [1.598, 0.003, 10.264], [1.578, 4.509, 10.259], [4.802, 0.009, 10.263], [4.782, 4.516, 10.262], [1.594, 2.258, 10.262], [1.591, 6.772, 10.269], [4.786, 2.262, 10.262], [4.786, 6.776, 10.27], [6.377, 2.262, 11.878], [6.377, 6.778, 11.877], [3.188, 2.26, 11.866], [3.191, 6.776, 11.887], [6.407, -0.001, 11.926], [6.352, 4.521, 11.921], [3.214, -0.011, 11.886], [3.163, 4.533, 11.882], [1.618, -0.021, 13.309], [1.575, 4.469, 13.315], [4.794, 0.064, 13.329], [4.75, 4.551, 13.311], [1.607, 2.259, 13.472], [1.579, 6.713, 13.474], [4.754, 2.276, 13.475], [4.801, 6.815, 13.492], [6.128, 5.612, 15.752], [3.955, 4.673, 15.19], [7.892, 4.02, 15.541], [6.685, 7.916, 15.738], [4.264, 7.249, 15.889], [8.543, 6.376, 15.882], [7.251, 10.437, 15.817], [4.927, 9.521, 15.51], [8.911, 8.864, 15.101], [5.634, 12.069, 15.819], [3.2, 11.348, 15.705], [6.987, 6.561, 17.724], [4.634, 5.714, 17.633], [8.754, 4.896, 17.656], [7.609, 9.024, 17.666], [5.299, 8.257, 17.706], [2.921, 7.447, 17.793], [8.148, 11.516, 17.687], [5.774, 10.639, 17.696], [3.487, 9.827, 17.54], [6.455, 4.143, 17.705], [4.104, 12.356, 17.657], [6.109, 5.511, 19.728], [3.787, 4.69, 19.728], [7.85, 3.87, 19.728], [6.69, 7.974, 19.728], [4.368, 7.153, 19.728], [8.431, 6.332, 19.728], [7.27, 10.437, 19.728], [4.948, 9.616, 19.728], [9.011, 8.795, 19.728], [5.528, 12.079, 19.728], [3.207, 11.258, 19.728], [7.076, 6.606, 21.731], [4.755, 5.785, 21.731], [8.818, 4.964, 21.731], [7.657, 9.069, 21.731], [5.335, 8.248, 21.731], [3.013, 7.427, 21.731], [8.237, 11.532, 21.731], [5.916, 10.711, 21.731], [3.594, 9.89, 21.731], [6.496, 4.143, 21.731], [4.174, 12.352, 21.731]]}, "run_times": ["search of a film's placings with PET-MAD (92 atoms): 99 s on 16 vCPUs (AMD EPYC).", "r²SCAN+rVV10 relaxation of a slab, 5 runs (44 to 92 atoms): 35 to 2,380 s each on 16 vCPUs (AMD EPYC)."]}